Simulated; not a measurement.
{"formula": "La2PdAu3Ge4", "space_group": "P-4m2", "property": "relaxed structure and formation energy", "method": {"name": "r²SCAN", "program": "our DFT code", "known_error": "On alloys and other crystals with few anions or none in our tests, it missed measured formation enthalpies by 0.05 eV per atom and volumes by 1.5% on average. Its competing phases and elements may have used any of our builds. Put on one zero, their energies agreed within 0.13 meV per atom in nine of ten, but about one magnetic run in fifty ended in another state."}, "notes": ["A learned potential took the relaxation's first steps, and DFT finished it. No distortion of lower symmetry was looked for, except any that an order of spins or orbitals brings, so the crystal may be unstable against one.", "The values with spin–orbit coupling rest on a further run, with no atom moved. All the others leave it out. In our tests on six compounds, our DFT code and VASP differed by 0.01 eV per atom on average in the coupling's effect on the formation energy.", "The hull is built from a list of measured and predicted phases of these elements, in the same method. Most of those were relaxed by a learned potential and then loosely by DFT, which in a few left the potential's cell as it was.", "In our tests the cohesive energies of 22 transition metals missed by 0.4 eV per atom on average, and a compound carries its elements' errors in proportion.", "The states at the Fermi level are averaged over about 0.1 eV.", "A label such as Au1 counts that element's sites, in the structure's order.", "The formation energy is relative to double hcp La, fcc Pd (ferromagnetic in r²SCAN, unlike the real metal; the moments lower that metal by about 10 meV per Pd atom), fcc Au and diamond Ge.", "Our list of phases has no other structure of this formula, so none was compared."], "structure": {"cell": {"a": 4.445, "c": 10.468}, "sites": [["La", "2g", 0, 0.5, 0.2443], ["Pd", "1a", 0, 0, 0], ["Au", "1b", 0.5, 0.5, 0], ["Au", "2g", 0, 0.5, 0.6312], ["Ge", "1c", 0.5, 0.5, 0.5], ["Ge", "1d", 0, 0, 0.5], ["Ge", "2g", 0, 0.5, 0.8728]], "relaxed_in": "r²SCAN", "before_relaxation": {"source": "a calculated one from the Alexandria database", "space_group": "P-4m2", "cell": {"a": 4.452, "c": 10.673}, "sites": [["La", "2g", 0, 0.5, 0.2424], ["Pd", "1a", 0, 0, 0], ["Au", "1b", 0.5, 0.5, 0], ["Au", "2g", 0, 0.5, 0.6347], ["Ge", "1c", 0.5, 0.5, 0.5], ["Ge", "1d", 0, 0, 0.5], ["Ge", "2g", 0, 0.5, 0.8724]]}}, "values": {"formation_energy_eV_per_atom": -0.699, "energy_above_hull_meV_per_atom": 18, "cohesive_energy_eV_per_atom": 4.47, "band_gap_eV": 0.0, "states_at_fermi_level_per_eV_per_atom": 0.44, "unenhanced_sommerfeld_coefficient_mJ_per_K2_per_mol_of_atoms": 1.03, "density_g_per_cm3": 10.16, "volume_Å3_per_atom": 20.68, "magnetic_order": "none", "formation_energy_with_spin_orbit_eV_per_atom": -0.719, "band_gap_with_spin_orbit_eV": 0.0, "states_at_fermi_level_with_spin_orbit_per_eV_per_atom": 0.44, "dimensions_of_bonding": 3, "is_polar": false, "nearest_neighbours_Å": {"Au–Ge": 2.53, "Pd–Ge": 2.59, "La–Ge": 3.37}, "neighbours": {"La": "8 Ge (4 at 3.37 and 4 at 3.48 Å), 2 Pd at 3.39 Å and 6 Au (2 at 3.39 and 4 at 3.40 Å) [1 more Ge at 3.89 Å]", "Pd": "4 Ge at 2.59 Å, 4 Au at 3.14 Å and 4 La at 3.39 Å", "Au1": "4 Ge at 2.59 Å, 4 Pd at 3.14 Å and 4 La at 3.39 Å", "Au2": "5 Ge (1 at 2.53 and 4 at 2.61 Å) and 4 La at 3.40 Å", "Ge1 and Ge2": "4 Au at 2.61 Å, 4 Ge at 3.14 Å and 4 La at 3.48 Å", "Ge3": "3 Au (1 at 2.53 and 2 at 2.59 Å), 2 Pd at 2.59 Å and 4 La at 3.37 Å [1 more La at 3.89 Å]"}, "lowest_mixture_of_other_formulas": [{"formula": "LaAu2Ge2", "space_group": "I4/mmm", "share_of_atoms": 0.5, "formation_energy_eV_per_atom": -0.643, "structure_is_by_analogy": true}, {"formula": "LaPdAuGe2", "space_group": "P4/nmm", "share_of_atoms": 0.5, "formation_energy_eV_per_atom": -0.79, "structure_is_by_analogy": true}], "energy_above_that_mixture_meV_per_atom": 18}, "notes_on_the_results": {"notes": ["No lower state came from starting with parallel spins."]}, "run_times": {"relaxation_and_ground_state": ["The learned potential PET-MAD, first guess at the structure, which DFT may not use (10 atoms): 13 s on 4 vCPUs (Intel Xeon).", "Our DFT code, r²SCAN single point, 5 runs (10 atoms): from 15 s (75 k-points, spin-polarised) to 27 s (432 k-points) on 4 vCPUs (AMD EPYC), summing to 1.7 min.", "Our DFT code, r²SCAN relaxation (10 atoms, 196 k-points, 5 steps): 15 s on 16 vCPUs (AMD EPYC).", "Our DFT code, r²SCAN single point with band energies (10 atoms, 256 k-points, bands at 121 k-points): 11 s on 16 vCPUs (AMD EPYC).", "Our DFT code, r²SCAN single point with density of states (10 atoms, 147 k-points, 1,176-point k-mesh for the density of states): 18 s on 16 vCPUs (AMD EPYC).", "Our DFT code, r²SCAN+SOC single point with density of states (10 atoms, 147 k-points, 1,176-point k-mesh for the density of states): 26 s on 16 vCPUs (AMD EPYC).", "Together these used 26 vCPU-minutes."]}}